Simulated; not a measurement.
{"formula": "Ti8Nb2Ir", "space_group": "C2/m", "property": "Bader charges", "method": {"name": "r²SCAN, with Bader's analysis of the density", "program": "our DFT code", "known_error": "In our tests on over 100 crystals, our DFT code's and VASP's mean charges of an element differed by 0.01 e in the median, and by about 0.3 e at most, in perchlorates, where our DFT code's match a calculation with all the electrons."}, "notes": ["Sites are numbered by element in the order of the structure's list, and are given only where an element's atoms differ by 0.05 e or more.", "A Bader charge is not an oxidation state: in a salt it's usually smaller, and in an alloy it also counts how the atoms share the space.", "Our own script averages the atoms' charges, and gives any maximum of the density on a bond between two like atoms of a non-metal or metalloid to those atoms.", "Electrons between the atoms, as in an electride, count as an atom's unless the density has a maximum there.", "The values leave out spin–orbit coupling.", "The remaining notes are on the crystal's structure and ground state.", "r²SCAN can give a metal moments that are too large, or that the real one lacks, and can choose the wrong order."], "structure": {"cell": {"a": 15.331, "b": 4.504, "c": 5.372, "beta": 90.56}, "sites": [["Ti", "4i", 0.0817, 0, 0.5825], ["Ti", "4i", 0.1698, 0, 0.0989], ["Ti", "4i", 0.356, 0, 0.1922], ["Ti", "4i", 0.4563, 0, 0.727], ["Nb", "4i", 0.2684, 0, 0.6461], ["Ir", "2a", 0, 0, 0]], "relaxed_in": "r²SCAN", "starting_structure": "a calculated one from the Alexandria database"}, "values": {"mean_charges_e": {"Ti": 0.67, "Nb": -1.14, "Ir": -3.06}, "charges_of_unlike_sites_e": {"Ti1": 0.51, "Ti2": 0.73, "Ti3": 0.61, "Ti4": 0.81}, "mean_basin_volumes_Å3": {"Ti": 13.5, "Nb": 24.1, "Ir": 29.5}}, "ground_state": {"method": "r²SCAN", "program": "our DFT code", "energy_above_hull_meV_per_atom": 22, "magnetic_order": "antiferromagnetic"}, "run_times": {"this_property": ["Our DFT code, r²SCAN single point with Bader charges (22 atoms, 288 k-points, spin-polarised): 3.5 min on 16 vCPUs (AMD EPYC)."]}}